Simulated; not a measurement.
{"formula": "Zr2RuPtSb2", "space_group": "I-42d", "property": "refractive index and optical absorption", "method": {"name": "r²SCAN by independent particles, moved to HSE06's gap, without excitons, local fields, phonons or spin–orbit coupling", "program": "dft", "known_error": "In our tests on 54 crystals with direct gaps over 1.2 eV, it missed the refractive index measured below the gap by 3% on average, while Abbe numbers were about a quarter too high, and absorption near the edge was often only half the measured."}, "notes": ["If p, d or f levels of Pt and Sb form a band edge, spin–orbit coupling mixes them, which can brighten a weak or forbidden transition, though not one that parity forbids.", "The onsets share the error of HSE06's gap. In our tests on 13 compounds of Ru, Rh or Os without moments, to which it gave under 2.3 eV, HSE06's gap was always wider than the measured one, by 0.35 eV on average.", "The remaining notes are on the crystal's structure and ground state.", "The gap in r²SCAN is typically 20 to 30% too narrow, by our tests."], "caution": "Some of these results are doubtful; see the notes after them.", "values": {"refractive_index_at_long_wavelengths": 3.89, "electronic_permittivity": 15.2, "refractive_index_at_589_nm": 4.96, "refractive_index_at_589_nm_by_polarisation": {"across c": 4.97, "along c": 4.95}, "birefringence_at_long_wavelengths": 0.001, "birefringence_at_589_nm": 0.017, "abbe_number": null, "onset_of_direct_absorption_at_1_per_μm_eV": 2.16, "onset_above_band_gap_eV": 0.48, "onset_of_direct_absorption_at_10_per_μm_eV": 2.31, "direct_absorption_at_589_nm_per_μm": 0.34, "efficiency_of_an_ideal_solar_cell_0.5_μm_thick_by_direct_absorption_percent": 15.4}, "structure": {"cell": {"a": 6.347, "c": 12.655}, "sites": [["Zr", "8d", 0.2464, 0.25, 0.125], ["Ru", "4a", 0, 0, 0], ["Pt", "4b", 0, 0, 0.5], ["Sb", "8d", 0.7597, 0.25, 0.125]], "relaxed_in": "r²SCAN", "starting_structure": "a calculated one from the Open Quantum Materials Database"}, "ground_state": {"method": "r²SCAN", "program": "dft", "energy_above_hull_meV_per_atom": 0, "magnetic_order": "none"}, "notes_on_the_results": {"notes": ["Every transition is moved up by 0.30 eV, which makes the least direct gap 1.86 eV, as in HSE06. The band gap in HSE06 is 1.68 eV, and without phonons nothing is absorbed between the two.", "The transition across r²SCAN's least direct gap, at Γ, is weak: its Kane energy 2|p|²/m is 0.02 eV, as a mean over polarisations (0.03 across c and 0.01 along c). Several states lie at each end, and the Kane energy is summed over those at one end. The first transition at that point whose mean Kane energy is 1 eV or more lies 0.44 eV higher.", "Up to 9 eV, the mean ε₂, smoothed, has peaks of 29 at 3.2 eV and 17 at 4.6 eV.", "Light of 589 nm lies above the direct gap, so the index there is the real part of a complex one, which we haven't tested and which can change fast with the wavelength. The mean index rises by 1.4182 from 656 to 486 nm, for an Abbe number of 2.8, which doesn't count, since the crystal absorbs at or near those wavelengths.", "Sunlight (AM1.5G) offers 23.0 mA/cm² above the band gap of 1.68 eV, of which a film 500 nm thick on a mirror, with no reflection at its front, absorbs 12.2 by direct transitions. With only the radiative loss of a perfect absorber with that gap, a film's efficiency would be 15.4%.", "Spin–orbit coupling, which is left out, narrows the least direct gap by 0.10 eV, and may move the onsets by as much."]}, "run_times": {"this_property": ["HSE06 single point with band energies (12 atoms, 75 k-points, bands at 8 k-points): 71 s on 16 vCPUs (AMD EPYC).", "r²SCAN single point with independent-particle optics, 2 runs (12 atoms, 75 k-points): 28 s (1 k-point for the optics, 61 empty bands) and 4.5 min (89 empty bands) on 4 vCPUs (AMD EPYC).", "Together these used 39 vCPU-minutes."]}}